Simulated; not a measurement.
{"formula": "Ba8Al10O5(BO3)12", "space_group": "P-1", "property": "point defect", "of": {"defect": "N on O's site", "site": ["O", "2i", 0.2041, 0.8472, 0.3304]}, "method": {"name": "r²SCAN supercell at one k-point, searched from several starting structures in PBEsol, relaxed in VASP, given its energies by single points in our DFT code, corrected for its size, and set against HSE06's band edges", "program": "VASP 6.6.1 for the supercells' structures, with our DFT code for their energies, our DFT code for the band edges and the permittivity, and pydefect 0.10.1 for the correction", "known_error": "Twenty-four acceptors' levels were 0.26 eV from measured ones on average, and mostly too deep; formation energies were 0.5 eV off for Schottky and Frenkel pairs, nearly all in halides, and a like calculation of neutral oxygen vacancies was 0.8 eV off. All those tests but the oxygen vacancies' had VASP's energies for the supercells, and not our DFT code's. The cells weren't relaxed again in our DFT code, which would usually change the energies only slightly. A capture's relaxation and emission peak are more sensitive to that."}, "notes": ["The remaining notes are on the crystal's structure and ground state.", "The gap in r²SCAN is typically 20 to 30% too narrow, by our tests."], "caution": "Some of these results are doubtful; see the notes after them.", "values": {"host_band_gap_eV": 6.25, "stable_charges": [0, -1], "further_charges_may_be_stable": true, "transition_levels": [{"charges": "0/-1", "above_valence_band_eV": 2.74, "below_conduction_band_eV": 3.51}], "formation_energy_with_fermi_level_at_valence_band_top_eV": {"0": 2.63, "-1": 5.37}, "formation_energy_with_fermi_level_in_mid_gap_eV": 2.25, "growth_for_these_energies": {"favours_the_defect": "most", "chemical_potentials_from_elements_at_0_K_eV": {"N": -1.03, "O": -3.45}, "in_equilibrium_with": ["N₂ gas at 1000 K and 1 bar", "solid BaAl₂O₄ from the Materials Project", "solid BN from the Materials Project", "solid Ba₃(BO₃)₂ from our own calculations"]}, "unpaired_electrons": {"0": 1, "-1": 0}, "capture_of_a_carrier": {"charge_before": 0, "captures": "electron", "zero_phonon_line_eV": 3.51, "relaxation_energy_eV": 1.24, "mean_phonon_energy_meV": 93, "huang_rhys_factor": 13.3, "classical_barrier_to_nonradiative_capture_eV": 1.03, "emission_peak_if_radiative_eV": 2.27, "emission_width_at_300_K_eV": 0.83}}, "structure": {"cell": {"a": 9.255, "b": 9.823, "c": 11.109, "alpha": 76.17, "beta": 73.37, "gamma": 78.04}, "sites": [["Ba", "2i", 0.2764, 0.448, 0.8558], ["Ba", "2i", 0.2891, 0.5565, 0.443], ["Ba", "2i", 0.2897, 0.072, 0.4465], ["Ba", "2i", 0.3041, 0.9251, 0.8476], ["Al", "2i", 0.0481, 0.1605, 0.0073], ["Al", "2i", 0.0797, 0.292, 0.7068], ["Al", "2i", 0.0839, 0.7888, 0.7035], ["Al", "2i", 0.3696, 0.863, 0.2045], ["Al", "2i", 0.3973, 0.3659, 0.1866], ["B", "2i", 0.0605, 0.9243, 0.3369], ["B", "2i", 0.0685, 0.426, 0.3344], ["B", "2i", 0.3195, 0.151, 0.0915], ["B", "2i", 0.3823, 0.6585, 0.0601], ["B", "2i", 0.401, 0.2154, 0.6562], ["B", "2i", 0.4035, 0.7153, 0.645], ["O", "1a", 0, 0, 0], ["O", "2i", 0.0344, 0.562, 0.3595], ["O", "2i", 0.0372, 0.0622, 0.3529], ["O", "2i", 0.053, 0.6355, 0.6663], ["O", "2i", 0.0594, 0.1353, 0.6659], ["O", "2i", 0.0593, 0.2857, 0.8665], ["O", "2i", 0.0746, 0.7686, 0.8643], ["O", "2i", 0.2041, 0.8472, 0.3304], ["O", "2i", 0.214, 0.3568, 0.3209], ["O", "2i", 0.2408, 0.1173, 0.0185], ["O", "2i", 0.2741, 0.3138, 0.6346], ["O", "2i", 0.2756, 0.8153, 0.6274], ["O", "2i", 0.3243, 0.2898, 0.0887], ["O", "2i", 0.3624, 0.7981, 0.0747], ["O", "2i", 0.3814, 0.554, 0.1672], ["O", "2i", 0.3953, 0.0429, 0.1674], ["O", "2i", 0.4039, 0.6351, 0.939], ["O", "2i", 0.4217, 0.5838, 0.6215], ["O", "2i", 0.4371, 0.0916, 0.6162], ["O", "2i", 0.4831, 0.2482, 0.7308], ["O", "2i", 0.4957, 0.2475, 0.3013]], "relaxed_in": "r²SCAN", "starting_structure": "a calculated one from the Materials Project"}, "ground_state": {"method": "r²SCAN", "program": "our DFT code", "energy_above_hull_meV_per_atom": 0, "magnetic_order": "none"}, "notes_on_the_results": {"notes": ["Charges from +1 to −1 were calculated, in a supercell of 71 atoms whose images lie 9.3 Å apart. There, at one mean-value k-point, away from Γ, VASP relaxed ten defect structures with PBEsol, and then, with r²SCAN, the best at each charge that the defect held. A relaxation stops, often at its first step in the second functional, once it is predicted to gain under 4 meV more in the first or 8 meV in the second, and that gain is counted. One that runs out of steps may have up to 50 meV left. The size correction (after Kumagai and Oba) uses a static permittivity of 7.8 to 8.7 by axis. Of three sites it is on the one that is lowest at a charge of −1, by 0.33 and 0.83 eV in PBEsol. Its other charges were started only there, and on another site its levels may differ. Of the 21 sites that O has, only three were calculated.", "Aligned by the mean electrostatic potential, HSE06's valence-band top lies 0.87 eV below r²SCAN's, and its conduction-band bottom 0.28 eV above r²SCAN's, whose gap is 5.10 eV with the supercell's settings. Unless it is said below, a deep level stays put while those edges move, so its depth changes by that edge's shift.", "The formation energies and levels are from single points in our DFT code with r²SCAN, at the same k-point, on the structures that VASP relaxed: the perfect cell's and the defect's at charges of +1, 0 and −1. The elements' energies are our DFT code's too, as the chemical potentials are. The structures, the spins, the orbitals that decide which states count and the relaxation that follows a capture are VASP's. So are r²SCAN's own gap and band edges above, and the energy by which the perfect crystal traps a carrier, which therefore compares only roughly with the energies here.", "At a charge of −1, it has 1 B at 1.39 Å and 1 Al at 1.77 Å, where O had 1 B at 1.38 Å and 1 Al at 1.76 Å. At a charge of 0, with one unpaired electron and 78% of the atoms' spin on one N, it has 1 B at 1.42 Å and 1 Al at 1.86 Å, where O had 1 B at 1.38 Å and 1 Al at 1.76 Å. At a charge of +1, it has 1 B at 1.41 Å and 1 Al at 1.84 Å, where O had 1 B at 1.38 Å and 1 Al at 1.76 Å.", "At a charge of 0 the defect can capture an electron from the conduction-band bottom, which frees 3.51 eV. The atoms then move, by 2.7 amu^½ Å in mass-weighted distance, and give 1.24 eV to phonons, so the emission peaks at 2.27 eV. Of that relaxation, 0.47 eV is the correction for the cell's size, mostly for the ions' polarisation beyond it. The motion and its forces are only those within the cell. By the forces that set off that motion, the phonons' mean energy is 93 meV, and so the Huang–Rhys factor is 13. That makes the band 0.80 eV wide at half its height in the cold, and 0.83 eV at 300 K. The two states' parabolas cross 1.0 eV up, which is the classical barrier to capture without light. Any error in HSE06's gap passes into these energies. Stiff modes rule the phonons' mean energy, so the Huang–Rhys factor is a lower bound. The electron is taken from its band's edge, though by this method it first traps itself in this crystal, by 0.33 eV, which would lower the zero-phonon line by as much. In our tests in GaN, this method's emission peaks were 0.15 to 0.9 eV too low.", "The energy at a charge of +1 turns on whether one of its orbitals shifts with a band edge from r²SCAN to HSE06, so neither that nor its levels are settled. Whether a charge more positive than 0 is stable isn't known, since that turns on an energy that this method can't give.", "These numbers aren't settled, and are only for information. With the Fermi level at the valence-band top, the formation energy came out at 2.60 eV at a charge of +1. Counted from the valence-band top, the runs put the level (+1/0) at 0.03 eV.", "N₂ and O₂ are taken as no richer than at 1000 K and 1 bar, and all else is at 0 K. With the Fermi level less than 0.88 eV below the conduction-band bottom its energy is below zero, so it would form until it had pushed the Fermi level back.", "Only the nearest neighbours are listed, so longer bonds may be left out. HSE06 often makes so wide a gap too narrow, by a few tenths of an eV or, in the widest, by over 2 eV, so levels may lie further from one edge or both than is given, and one just inside the true gap may be missed. The edges' error also passes into the formation energies of charged states, and of those with a shallow or localised carrier."]}, "run_times": {"this_property": ["Our DFT code, r²SCAN single point (71 atoms, 12 k-points): 17 s on 16 vCPUs (AMD EPYC).", "Our DFT code, HSE06 single point with band energies (71 atoms, 6 k-points, bands at 3 k-points): 6.1 min on 32 vCPUs (AMD EPYC).", "Our DFT code, r²SCAN single point with band energies (71 atoms, 36 k-points, bands at 4 k-points): 32 s on 16 vCPUs (AMD EPYC).", "Our DFT code, r²SCAN DFPT Γ-point phonons, permittivity and Born charges with their ground state (71 atoms, 12 k-points, further k-points of its own for the field's response): 5.9 min on 16 vCPUs (AMD EPYC).", "pydefect, finite-size charge corrections, 12 runs: 2 to 3 s each on 4 vCPUs (AMD EPYC), summing to 28 s.", "Our DFT code, r²SCAN single point, 4 runs (71 atoms, 1 k-point): from 19 s to 67 s (spin-polarised) on 4 vCPUs (Intel Xeon), summing to 2.6 min.", "Its runs, timed or not, include those on the perfect crystal, and any on an element, but not those behind its hull of competing phases."]}}